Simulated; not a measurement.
{"formula": "Sr2CoRuO6", "space_group": "C2/m", "property": "Mössbauer parameters", "of": {"nucleus": "99Ru"}, "method": {"name": "r²SCAN", "program": "dft", "known_error": "In our tests its isomer shifts missed 11 measured ones by 0.06 mm/s on average, of a range of 1.9."}, "notes": ["The parameters are for atoms at rest. Velocities are for the γ ray of 89.4 keV. They are calculated without the U, on the structure and in the magnetic order that r²SCAN+U gave. The coupling is eQVzz, for the excited level's tabulated quadrupole moment Q of +231 mb (Stone, IAEA, INDC(NDS)-0833, 2021).", "The hyperfine field rests on the calculated magnetic order, leaves out its orbital and dipolar parts, which can be as large, and isn't given as a value. In our tests on two oxides, with parallel spins, it was 0.9 and 2.9 times the measured one.", "The isomer shift is against Ru metal, from the density at the nucleus by a straight line that is fitted to the measured shifts of 11 sites. Four of those are complex ions, which we calculated in salts of our own choice. We haven't compared this nucleus's calculated couplings with measured ones.", "The gradients are those of the magnetic state, whose order, uneven filling of the orbitals or slight distortion can give a site a gradient or an asymmetry that the structure's symmetry forbids.", "The gradient at Ru depends on how its open d shell is filled, which spin–orbit coupling, left out here, can change. In our tests on four salts of Fe with nearly degenerate d orbitals, the splittings were mostly 1.6 to 3 times too large.", "The remaining notes are on the crystal's structure and ground state.", "r²SCAN+U can choose the wrong magnetic order, or give one to a crystal that really has none."], "caution": "The crystal's structure or ground state is in some doubt; see the notes after the results.", "structure": {"cell": {"a": 7.563, "b": 8.01, "c": 5.456, "beta": 133.59}, "sites": [["Sr", "4g", 0, 0.2493, 0], ["Co", "2c", 0, 0, 0.5], ["Ru", "2d", 0, 0.5, 0.5], ["O", "4h", 0, 0.2575, 0.5], ["O", "4i", 0.2135, 0, 0.4365], ["O", "4i", 0.2884, 0, 0.0131]], "relaxed_in": "r²SCAN+U (U = 2.3 eV on Co)", "starting_structure": "a calculated one from the Alexandria database"}, "values": {"sites": {"Ru": {"isomer_shift_mm_per_s": 0.04, "quadrupole_coupling_mm_per_s": 0.45, "Vzz_1e21_V_per_m2": 5.77, "asymmetry": 0.29, "Vzz_axis": "towards a neighbouring O", "contact_hyperfine_field_T": null}}}, "ground_state": {"method": "r²SCAN+U", "program": "dft", "energy_above_hull_meV_per_atom": 0, "magnetic_order": "antiferromagnetic", "kind_of_order_is_decided_in_this_method": false}, "notes_on_the_results": {"notes": ["At Ru the calculation gives a contact hyperfine field of size 41.7 T.", "By Löwdin's projections, Ru's d orbitals hold 6.00 electrons, and dxy + dx²−y² − (dxz + dyz)/2 − dz² is +0.08, with z along the axis of Vzz. These counts move charge from anions to cations, so they compare only between sites with like neighbours, and to about 0.03 electron. A positive imbalance makes Vzz more positive, but uneven p orbitals, which aren't counted, often outweigh it.", "The remaining notes are on the crystal's structure and ground state.", "The crystal's relaxation began in space group P2_1/c with 20 atoms in the primitive cell, and ended within 0.03 Å of the higher symmetry of space group C2/m.", "The electrons with a U may settle in several states, and this is the lowest that a search found in this cell.", "The crystal has moments on Ru, which has no U, and in our tests on such compounds the gap in r²SCAN+U was typically a third of HSE06's.", "The ground state leaves out spin–orbit coupling, which is strong on Ru, and can change or remove the moments, and with them the order and any gap."]}, "run_times": {"this_property": ["r²SCAN single point, 3 runs (20 atoms, spin-polarised): from 33 s (36 k-points) to 1.9 min (150 k-points) on 16 vCPUs (AMD EPYC), summing to 4.1 min.", "r²SCAN single point with electric field gradients (20 atoms, 150 k-points, spin-polarised): 81 s on 16 vCPUs (AMD EPYC).", "Together these used 87 vCPU-minutes."]}}